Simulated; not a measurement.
{"formula": "Mn2Co2Al7", "space_group": "C2/m", "property": "Bader charges", "method": {"name": "r²SCAN, with Bader's analysis of the density", "program": "our DFT code", "known_error": "In our tests on over 100 crystals, our DFT code's and VASP's mean charges of an element differed by 0.01 e in the median, and by about 0.3 e at most, in perchlorates, where our DFT code's match a calculation with all the electrons."}, "notes": ["Sites are numbered by element in the order of the structure's list, and are given only where an element's atoms differ by 0.05 e or more.", "A Bader charge is not an oxidation state: in a salt it's usually smaller, and in an alloy it also counts how the atoms share the space.", "Our own script averages the atoms' charges, and gives any maximum of the density on a bond between two like atoms of a non-metal or metalloid to those atoms.", "Electrons between the atoms, as in an electride, count as an atom's unless the density has a maximum there.", "The remaining notes are on the crystal's structure and ground state.", "r²SCAN puts the magnetic metals Cr, Fe and Co too low in energy beside many of their compounds, so one that has been made can seem unstable, most of all where that element is among its competing phases.", "r²SCAN can give a metal moments that are too large, or that the real one lacks, and can choose the wrong order."], "caution": "The crystal's structure or ground state is in some doubt; see the notes after the results.", "structure": {"cell": {"a": 6.356, "b": 7.558, "c": 6.446, "beta": 104.35}, "sites": [["Mn", "4i", 0.39, 0, 0.6539], ["Co", "4g", 0, 0.2998, 0], ["Al", "2c", 0, 0, 0.5], ["Al", "4i", 0.1806, 0, 0.94], ["Al", "8j", 0.2121, 0.3004, 0.6938]], "relaxed_in": "r²SCAN", "starting_structure": "a calculated one from the Alexandria database"}, "values": {"mean_charges_e": {"Mn": -2.08, "Co": -2.1, "Al": 1.19}, "charges_of_unlike_sites_e": {"Al1": 0.87, "Al2": 1.32, "Al3": 1.21}, "mean_basin_volumes_Å3": {"Mn": 21.1, "Co": 20.3, "Al": 9.6}}, "ground_state": {"method": "r²SCAN", "program": "our DFT code", "energy_above_hull_meV_per_atom": 78, "magnetic_order": "antiferromagnetic"}, "notes_on_the_results": {"notes": ["The remaining notes are on the crystal's structure and ground state.", "Against the structure on which the magnetic orders were first compared, the lowest one's relaxation strains the crystal by up to 2.0% and shifts atoms by up to 0.05 Å."]}, "run_times": {"this_property": ["Our DFT code, r²SCAN single point with Bader charges (22 atoms, 300 k-points, spin-polarised): 77 s on 16 vCPUs (AMD EPYC)."]}}